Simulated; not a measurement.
{"formula": "Mg3RhAu2Ga3", "space_group": "P-62m", "property": "orbital make-up of the electronic states", "method": {"name": "r²SCAN, with Löwdin's projections of the states", "program": "our DFT code", "known_error": "In our tests on 61 crystals, our DFT code and VASP agreed within 0.05 eV on a centre and 1 point on a share nine times in ten, but another choice of orbitals often changes a share by 10 to 60% of itself, and typically moves a centre by 0.1 eV, or by 0.3 for an early metal's d and 0.7 for a metal's p."}, "notes": ["Our DFT code projects the states on free atoms' orbitals, made orthogonal by Löwdin's method, and our own script averages over energy, so counts and shares are approximate.", "A shell's centre is the mean energy of the middle 80% of its filled states, over all its element's atoms, and its marks are the means around their 10% and 90% points. Its count includes its share of the bonds, so a formally empty shell has one too.", "Energies are from the Fermi level, and states are counted down to −12 eV, or −17 for Ga 4s and Ga 4p. A shell may have gaps between its marks, so its centre is a mean and needn't be a level. Weight in a distant band can pull a mark far out, and the centre too.", "Densities of states are of both spins, and are converged to about 5%, except beside narrow peaks and in dips. Those at the Fermi level are averaged over about 0.1 eV, so beside a steep edge they take in its tail.", "The rest of the states lies in shells that aren't named, such as most elements' outer s, or in no orbital, as between the atoms. Most metals' empty p shells aren't projected on, so their neighbours' counts and shares take in part of that weight.", "These states are calculated without spin–orbit coupling, which would split Au 5d."], "structure": {"cell": {"a": 7.336, "c": 3.259}, "sites": [["Mg", "3f", 0.3821, 0, 0], ["Rh", "1a", 0, 0, 0], ["Au", "2d", "1/3", "2/3", 0.5], ["Ga", "3g", 0.7307, 0, 0.5]], "relaxed_in": "r²SCAN", "starting_structure": "a calculated one, made by putting other elements into a structure from the Materials Project or the Crystallography Open Database and relaxing it with the learned potential PET-OMat"}, "values": {"filled_shells": {"Rh 4d": {"electrons_per_atom": 8.5, "centre_eV": -2.77, "lower_mark_eV": -4.6, "upper_mark_eV": -1.2}, "Au 5d": {"electrons_per_atom": 9.7, "centre_eV": -5.38, "lower_mark_eV": -6.2, "upper_mark_eV": -4.2}, "Ga 4s": {"electrons_per_atom": 1.4, "centre_eV": -6.58, "lower_mark_eV": -9.1, "upper_mark_eV": -1.8}, "Ga 4p": {"electrons_per_atom": 2.6, "centre_eV": -3.38, "lower_mark_eV": -7.2, "upper_mark_eV": -0.6}}, "states_at_the_fermi_level_per_eV_per_atom": 0.33, "mean_states_per_eV_per_atom_in_ranges_from_the_fermi_level": {"−1.5 to 0 eV": 0.35, "−0.3 to 0 eV": 0.3, "0 to 0.3 eV": 0.38, "0 to 1.5 eV": 0.3}, "shares_at_the_fermi_level_percent": {"Ga 4p": 44, "Rh 4d": 17, "Ga 4s": 8, "Au 5d": 4, "the rest": 27}, "states_at_the_fermi_level_per_eV_per_atom_of_its_element": {"Rh 4d": 0.51, "Au 5d": 0.053, "Ga 4s": 0.074, "Ga 4p": 0.43}}, "ground_state": {"method": "r²SCAN", "program": "our DFT code", "energy_above_hull_meV_per_atom": 8, "magnetic_order": "none"}, "notes_on_the_results": {"notes": ["Within 1.5 eV of the Fermi level the density of states, per eV and atom and averaged over about 0.1 eV, is highest (0.43) at −0.40 eV. Within 1.5 eV of the Fermi level it is lowest (0.24) at +1.15 eV."]}, "run_times": {"this_property": ["Our DFT code, r²SCAN single point with density of states (9 atoms, 396 k-points, 2,420-point k-mesh for the density of states): 22 s on 16 vCPUs (AMD EPYC)."]}}